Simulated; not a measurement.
{"formula": "Rb2KTaSe4", "space_group": "I-42m", "property": "Bader charges", "method": {"name": "r²SCAN+rVV10, with Bader's analysis of the density", "program": "our DFT code", "known_error": "In our tests on over 100 crystals, our DFT code's and VASP's mean charges of an element differed by 0.01 e in the median, and by about 0.3 e at most, in perchlorates, where our DFT code's match a calculation with all the electrons."}, "notes": ["A Bader charge is not an oxidation state: in a salt it's usually smaller, and in an alloy it also counts how the atoms share the space.", "Our own script averages the atoms' charges, and gives any maximum of the density on a bond between two like atoms of a non-metal or metalloid to those atoms.", "The values leave out spin–orbit coupling.", "The remaining notes are on the crystal's structure and ground state.", "The gap in r²SCAN+rVV10 is typically 20 to 30% too narrow, by our tests."], "structure": {"cell": {"a": 8.242, "c": 7.935}, "sites": [["Rb", "4c", 0, 0.5, 0], ["K", "2a", 0, 0, 0], ["Ta", "2b", 0, 0, 0.5], ["Se", "8i", 0.1682, 0.1682, 0.3234]], "relaxed_in": "r²SCAN+rVV10", "starting_structure": "a calculated one from the Open Quantum Materials Database"}, "values": {"mean_charges_e": {"Rb": 0.81, "K": 0.82, "Ta": 1.86, "Se": -1.07}, "mean_basin_volumes_Å3": {"Rb": 29.0, "K": 23.1, "Ta": 16.2, "Se": 43.1}}, "ground_state": {"method": "r²SCAN+rVV10", "program": "our DFT code", "energy_above_hull_meV_per_atom": 37, "magnetic_order": "none"}, "run_times": {"this_property": ["Our DFT code, r²SCAN+rVV10 single point with Bader charges (8 atoms, 192 k-points): 73 s on 4 vCPUs (Intel Xeon)."]}}